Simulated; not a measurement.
{"formula": "BiGaO3", "space_group": "Cm", "property": "lattice thermal conductivity", "of": {"temperature_K": 300}, "method": {"name": "harmonic phonons by finite displacements in r²SCAN", "program": "Our DFT code for the forces and phonopy 4.13 for the interpolation, with our own scripts for the force constants and sums", "known_error": "In our tests of r²SCAN, 11 of 136 crystals with a measured structure had an imaginary mode, and in 7 crystals whose lowest mode was at 20i to 73i cm⁻¹, VASP's lay within 9 cm⁻¹ of it."}, "notes": ["Wavevectors q are in the reciprocal axes of the conventional cell.", "The vibrations are calculated without spin–orbit coupling, which can shift them with such heavy atoms.", "The remaining notes are on the crystal's structure and ground state.", "With spin–orbit coupling a gap in r²SCAN is usually too narrow, so it needn't be nearer the real one than the gap without."], "caution": "The crystal's structure or ground state is in some doubt; see the notes after the results.", "values": {"conductivity_W_per_m_K": null}, "structure": {"cell": {"a": 5.256, "b": 5.232, "c": 4.744, "beta": 92.81}, "sites": [["Bi", "2a", 0, 0, 0], ["Ga", "2a", 0.4519, 0, 0.5629], ["O", "2a", 0.4249, 0, 0.178], ["O", "4b", 0.1993, 0.247, 0.6998]], "relaxed_in": "r²SCAN", "starting_structure": "a calculated one from the Open Quantum Materials Database"}, "ground_state": {"method": "r²SCAN", "program": "our DFT code", "energy_above_hull_meV_per_atom": 28, "magnetic_order": "none"}, "notes_on_the_results": {"notes": ["No conductivity was calculated, since the Boltzmann equation needs every phonon to be real.", "There are imaginary modes at 1 of the 14 wavevectors that were calculated. The lowest calculated mode is 39i cm⁻¹ at the zone-boundary point q = (1, 0, 0). It has 51% of its kinetic energy on Bi and 49% on O, and moves the atoms mostly along b. O moves furthest. So the crystal would distort at 0 K, unless zero-point motion prevents it. Heat can make such a structure stable, which harmonic phonons can't show. The interpolation between the waves goes down to 59i cm⁻¹, which may be its own error.", "The remaining notes are on the crystal's structure and ground state.", "The crystal's relaxation moved far from the starting structure.", "Another structure of this formula, a measured one (COD 4002370) in space group Pcca, lies 13 meV per atom below the crystal.", "Without spin–orbit coupling, a wide gap in r²SCAN of an oxide of Bi is typically within about 10% of the measured edge of absorption."]}, "run_times": {"this_property": ["Our DFT code, r²SCAN single point, 76 runs: from 9 s (5 atoms, 256 k-points) to 26 s (10 atoms, 128 k-points) on 4 vCPUs, summing to 21 min.", "Our DFT code, r²SCAN single point, 94 runs (20 atoms, 64 k-points): 8 to 17 s each on 16 vCPUs (AMD EPYC), summing to 18 min.", "Our DFT code, r²SCAN DFPT permittivity and Born charges with their ground state (5 atoms, 144 k-points, further k-points of its own for the field's response): 20 s on 4 vCPUs (AMD EPYC).", "phonopy, phonon spectrum and thermal properties from given force constants (5 atoms): 3 s on 4 vCPUs (Intel Xeon).", "phonopy, phonon density of states from given force constants (5 atoms): 2 s on 4 vCPUs (Intel Xeon).", "Together these used 6.1 vCPU-hours."]}}